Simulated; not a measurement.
{"formula": "Sc5Ni2Sb", "space_group": "I4/mcm", "property": "orbital make-up of the electronic states", "method": {"name": "r²SCAN, with Löwdin's projections of the states", "program": "our DFT code", "known_error": "In our tests on 61 crystals, our DFT code and VASP agreed within 0.05 eV on a centre and 1 point on a share nine times in ten, but another choice of orbitals often changes a share by 10 to 60% of itself, and typically moves a centre by 0.1 eV, or by 0.3 for an early metal's d and 0.7 for a metal's p."}, "notes": ["Our DFT code projects the states on free atoms' orbitals, made orthogonal by Löwdin's method, and our own script averages over energy, so counts and shares are approximate.", "A shell's centre is the mean energy of the middle 80% of its filled states, over all its element's atoms, and its marks are the means around their 10% and 90% points. Its count includes its share of the bonds, so a formally empty shell has one too.", "Energies are from the Fermi level, and states are counted down to −12 eV, or −17 for Sc 3d, Sb 5s and Sb 5p. A shell may have gaps between its marks, so its centre is a mean and needn't be a level. Weight in a distant band can pull a mark far out, and the centre too.", "Densities of states are of both spins, and are converged to about 5%, except beside narrow peaks and in dips. Those at the Fermi level are averaged over about 0.1 eV, so beside a steep edge they take in its tail.", "The rest of the states lies in shells that aren't named, such as most elements' outer s, or in no orbital, as between the atoms. Most metals' empty p shells aren't projected on, so their neighbours' counts and shares take in part of that weight.", "The d shell of Sc is wide enough to take in part of the neighbours' states, so its weight in the filled states and at the Fermi level can be too high.", "These states are calculated without spin–orbit coupling, which would split Sb 5p."], "caution": "The crystal's structure or ground state is in some doubt; see the notes after the results.", "structure": {"cell": {"a": 7.128, "c": 12.485}, "sites": [["Sc", "4c", 0, 0, 0], ["Sc", "16l", 0.1556, 0.6556, 0.137], ["Ni", "8h", 0.3683, 0.8683, 0], ["Sb", "4a", 0, 0, 0.25]], "relaxed_in": "r²SCAN", "starting_structure": "a calculated one, made by putting other elements into a structure from the Materials Project or the Crystallography Open Database and relaxing it with the learned potential PET-OMat"}, "values": {"filled_shells": {"Sc 3d": {"electrons_per_atom": 1.9, "centre_eV": -1.62, "lower_mark_eV": -3.8, "upper_mark_eV": -0.2}, "Ni 3d": {"electrons_per_atom": 8.9, "centre_eV": -2.13, "lower_mark_eV": -2.8, "upper_mark_eV": -1.5}, "Sb 5s": {"electrons_per_atom": 1.6, "centre_eV": -10.18, "lower_mark_eV": -10.4, "upper_mark_eV": -7.8}, "Sb 5p": {"electrons_per_atom": 4.1, "centre_eV": -3.43, "lower_mark_eV": -4.7, "upper_mark_eV": -1.5}}, "states_at_the_fermi_level_per_eV_per_atom": 0.82, "mean_states_per_eV_per_atom_in_ranges_from_the_fermi_level": {"−1.5 to 0 eV": 0.67, "−0.3 to 0 eV": 0.96, "0 to 0.3 eV": 1.11, "0 to 1.5 eV": 1.18}, "shares_at_the_fermi_level_percent": {"Sc 3d": 71, "Ni 3d": 8, "Sb 5p": 2, "the rest": 19}, "states_at_the_fermi_level_per_eV_per_atom_of_its_element": {"Sc 3d": 0.92, "Ni 3d": 0.27, "Sb 5s": 0.014, "Sb 5p": 0.12}}, "ground_state": {"method": "r²SCAN", "program": "our DFT code", "energy_above_hull_meV_per_atom": 15, "magnetic_order": "ferromagnetic", "kind_of_order_is_decided_in_this_method": false}, "notes_on_the_results": {"notes": ["Within 1.5 eV of the Fermi level the density of states, per eV and atom and averaged over about 0.1 eV, is highest (1.70) at +1.20 eV. Within 1.5 eV of the Fermi level it is lowest (0.27) at −1.40 eV.", "The remaining notes are on the crystal's structure and ground state.", "The magnetic order is undecided, since the lowest states are too close to rank with confidence. DFT often gives a metal weak moments that the real one lacks, so this one's may not be real."]}, "run_times": {"this_property": ["Our DFT code, r²SCAN single point with density of states (16 atoms, 6×6×6 k-mesh, 11×11×11 k-mesh for the density of states, spin-polarised): 68 s on 16 vCPUs (AMD EPYC)."]}}